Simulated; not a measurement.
{"property": "binding energies and charge levels of a defect pair", "host": "monoclinic HfO₂", "formula": "HfO2", "space_group": "P2_1/c", "defect": "Ba on a site of Hf next to Sn on a site of Hf", "symbol": "Ba_Hf–Sn_Hf", "method": "The defects' values and the gaps are calculated by DFT, and not measured. The main ones are the hybrid HSE06's, with PBE0's and r²SCAN's beside them where those were obtained. The program is the DFT code, a plane-wave PAW code, at 420 eV, with one mean-value k-point in each supercell. In every functional the cell is held at r²SCAN's lattice, and the host's sites and the distances between them are r²SCAN's. At each charge r²SCAN relaxed many starts in the small cell (sites, bonds made or broken, spins and random moves), and the best of those in the main cell. HSE06 then relaxed the best few at the charges that might be stable, with further starts where a carrier might settle on one atom. PBE0, whose gap is wider, relaxed HSE06's lowest states again. Charged cells have Kumagai and Oba's correction (Phys. Rev. B 89, 195205), by our own code, with the static permittivity. Band edges are the perfect crystal's in the same functional, a hybrid's from a coarse mesh plus r²SCAN's change to a fine one, and they aren't shifted to the measured gap. As a check of the size, r²SCAN's lowest structures were relaxed again in the large cell. There is no spin–orbit coupling, dispersion term or vibrational energy. Each run's spin is collinear and fixed. Open shells with no net spin were tried only on dangling bonds in a covalent crystal, or where some moments had turned over by themselves. Holes on separate anions were mostly tried only with parallel spins, so their net spin is undecided.", "known_error": "Against 60 measured levels of pairs, most of them in Si and none a deep one in an oxide, this method's HSE06 missed by 0.09 eV on average and by at most 0.42, so close levels or spins may be in the wrong order, and 14 of the 60 came out metastable or at or beyond a band's edge. Against 18 measured binding energies HSE06 missed by 0.21 eV on average and by at most 0.74, nearly always binding too strongly. Other functionals' values weren't checked against measurements. Levels in wide-gap oxides and nitrides are probably less sure, since they move with the share of exact exchange. The large cell moved about 95% of r²SCAN's levels and bindings by 0.09 eV or less, though it tends to move a layered host's further. Searching 61 defects again, with three times the random moves, found a lower state in HSE06 for 5 of them, by 0.2 to 0.5 eV, and at 7 of 183 stable charges.", "definitions": "The two parts are nearest neighbours of their kinds of site, and an interstitial lies beside its partner or on an atom beside it. A binding energy is the separate parts' energy less the pair's, so it's positive where they attract. At a fixed charge the parts share it in the cheapest way that their counted states allow, which may leave a hole (h⁺) or an electron (e⁻) to the crystal. At a given Fermi level each has its own stable charge, and electrons come and go at that level. A neutral defect is the lowest of its neutral state and its charged ones with their carriers given to the crystal, at the band's edge or self-trapped. Each charge has the lowest sites, shape and spin that were found for it, so a level may join states on unlike sites. Levels are thermodynamic. Stable charges, structures and unlabelled values are HSE06's. A level at or just beyond an edge is of a localised state, and may lie inside the real gap, above all where HSE06's is too narrow. Another functional's values are for the same charges, from its own valence band, and may lie outside its own gap. They're left out where no such state was obtained in it, or its lowest isn't counted. A state isn't counted if a carrier has over 30% of its weight spread on the far half of the atoms, so shallow, hydrogen-like levels are missing, and such a donor or acceptor shows as charged across the gap. Nor is one in which the host breaks down at an extreme charge, by joining its anions with more holes than the parts bring or by further atoms leaving their sites, though most that have a milder charge's shape do count, as do most pairs with v_O at +2. Such states weren't searched in full. A state's energy is its cell's less the perfect cell's, with its electrons exchanged at the valence band's top and no reservoir for its atoms. Its nearest atoms are in Å from its middle. An atom's moment is the spin in its share of the cell, which can be a neighbour's dangling bond's. A small v is a vacancy.", "notes_with_values_in_HSE06_unless_they_name_another_method": ["Some of these results are doubtful; see the notes after them."], "band_gap_eV": {"HSE06": 5.69, "PBE0": 6.45, "r2SCAN": 4.59}, "binding_energies": {"at_fixed_charge": [{"reaction": "Ba_Hf(+1) + Sn_Hf(0) → Ba_Hf–Sn_Hf(+1)", "binding_eV": {"HSE06": 0.6, "r2SCAN": 0.56}}, {"reaction": "Ba_Hf(0) + Sn_Hf(0) → Ba_Hf–Sn_Hf(0)", "binding_eV": {"HSE06": 0.62, "PBE0": 0.63, "r2SCAN": 0.58, "r2SCAN_in_the_large_cell": 0.57}}, {"reaction": "Ba_Hf(-1) + Sn_Hf(0) → Ba_Hf–Sn_Hf(-1)", "binding_eV": {"HSE06": 0.55, "PBE0": 0.56, "r2SCAN": 0.53, "r2SCAN_in_the_large_cell": 0.51}}, {"reaction": "Ba_Hf(-2) + Sn_Hf(0) → Ba_Hf–Sn_Hf(-2)", "binding_eV": {"HSE06": 0.35, "PBE0": 0.35, "r2SCAN": 0.32, "r2SCAN_in_the_large_cell": 0.31}}, {"reaction": "Ba_Hf(-2) + Sn_Hf(-2) → Ba_Hf–Sn_Hf(-4)", "doubt": "Undecided, since in HSE06 it would move by +0.6 eV with the rearranged states that aren't counted.", "binding_eV": {"HSE06": -0.48, "PBE0": -0.49, "r2SCAN": -0.44, "r2SCAN_in_the_large_cell": -0.41}}], "by_fermi_level_in_HSE06": [{"fermi_level": "the host's own trapped hole's", "reaction": "Ba_Hf(+1) + Sn_Hf(+1) + e⁻ → Ba_Hf–Sn_Hf(+1)", "binding_eV": {"HSE06": 0.54}}, {"fermi_level": "mid-gap", "reaction": "Ba_Hf(-2) + Sn_Hf(0) → Ba_Hf–Sn_Hf(-2)", "binding_eV": {"HSE06": 0.35}}, {"fermi_level": "the conduction band's bottom", "reaction": "Ba_Hf(-2) + Sn_Hf(-2) → Ba_Hf–Sn_Hf(-4)", "doubt": "Undecided, since in HSE06 it would move by +0.6 eV with the rearranged states that aren't counted.", "binding_eV": {"HSE06": -0.48}}], "between_neutral_defects_in_HSE06": {"binding_eV": {"HSE06": 0.62}, "with_their_carriers_in_the_crystal": []}, "further_apart_in_r2SCAN": {"charge": -2, "about": "Some pairings beyond nearest neighbours, on the nearest pair's kinds of site, each relaxed once at its spin, with no search. A negative energy means that it's bound more strongly.", "pairings": [{"sites_apart_Å": 4.54, "energy_above_the_nearest_pair_eV": {"r2SCAN": 0.33}}]}}, "stable_charges_in_HSE06": [1, 0, -1, -2, -4], "charge_transition_levels": [{"transition": "(+1/0)", "above_valence_band_eV": {"HSE06": 0.69, "r2SCAN": 0.11}, "below_conduction_band_in_HSE06_eV": 5.0}, {"transition": "(0/-1)", "above_valence_band_eV": {"HSE06": 1.69, "PBE0": 2.08, "r2SCAN": 0.75, "r2SCAN_in_the_large_cell": 0.76}, "below_conduction_band_in_HSE06_eV": 3.99}, {"transition": "(-1/-2)", "above_valence_band_eV": {"HSE06": 1.71, "PBE0": 2.1, "r2SCAN": 1.09, "r2SCAN_in_the_large_cell": 1.12}, "below_conduction_band_in_HSE06_eV": 3.97}, {"transition": "(-2/-4)", "above_valence_band_eV": {"HSE06": 4.96, "PBE0": 5.35, "r2SCAN": 4.2, "r2SCAN_in_the_large_cell": 4.18}, "below_conduction_band_in_HSE06_eV": 0.73}], "levels_of_metastable_charges_between": [{"transition": "(-2/-3)", "above_valence_band_eV": {"HSE06": 5.27, "r2SCAN": 4.44}, "below_conduction_band_in_HSE06_eV": 0.42}, {"transition": "(-3/-4)", "above_valence_band_eV": {"HSE06": 4.65, "r2SCAN": 3.96}, "below_conduction_band_in_HSE06_eV": 1.04}], "parts_alone": {"Ba_Hf": {"stable_charges_in_HSE06": [1, 0, -2], "charge_transition_levels": [{"transition": "(+1/0)", "above_valence_band_eV": {"HSE06": 0.71, "r2SCAN": 0.14}, "below_conduction_band_in_HSE06_eV": 4.97}, {"transition": "(0/-2)", "above_valence_band_eV": {"HSE06": 1.57, "PBE0": 1.95, "r2SCAN": 0.79, "r2SCAN_in_the_large_cell": 0.81}, "below_conduction_band_in_HSE06_eV": 4.12}], "levels_of_metastable_charges_between": [{"transition": "(0/-1)", "above_valence_band_eV": {"HSE06": 1.62, "PBE0": 2.01, "r2SCAN": 0.71, "r2SCAN_in_the_large_cell": 0.7}, "below_conduction_band_in_HSE06_eV": 4.06}, {"transition": "(-1/-2)", "above_valence_band_eV": {"HSE06": 1.51, "PBE0": 1.89, "r2SCAN": 0.88, "r2SCAN_in_the_large_cell": 0.92}, "below_conduction_band_in_HSE06_eV": 4.18}]}, "Sn_Hf": {"stable_charges_in_HSE06": [1, 0, -2], "charge_transition_levels": [{"transition": "(+1/0)", "above_valence_band_eV": {"HSE06": 0.16, "PBE0": 0.54}, "below_conduction_band_in_HSE06_eV": 5.53}, {"transition": "(0/-2)", "above_valence_band_eV": {"HSE06": 4.54, "PBE0": 4.94, "r2SCAN": 3.82, "r2SCAN_in_the_large_cell": 3.82}, "below_conduction_band_in_HSE06_eV": 1.15}], "levels_of_metastable_charges_between": [{"transition": "(0/-1)", "above_valence_band_eV": {"HSE06": 4.76, "PBE0": 5.17, "r2SCAN": 4.01, "r2SCAN_in_the_large_cell": 4.01}, "below_conduction_band_in_HSE06_eV": 0.92}, {"transition": "(-1/-2)", "above_valence_band_eV": {"HSE06": 4.31, "PBE0": 4.71, "r2SCAN": 3.62, "r2SCAN_in_the_large_cell": 3.63}, "below_conduction_band_in_HSE06_eV": 1.37}]}}, "states": [{"method": "HSE06", "charge": 1, "stable_for_fermi_levels_eV": [0.0, 0.69], "net_spin_μB": 1, "structure": "One Ba lies 0.55 Å from a 7-fold site of Hf, with 8 O at 2.38 to 3.03 Å. One Sn lies 0.42 Å from a 7-fold site of Hf, with 6 O at 1.98 to 2.15 Å. One O lies between the sites, with 1 O at 1.44 Å, 1 Sn at 2.06 Å, 2 Hf at 2.15 to 2.80 Å and 1 Ba at 2.70 Å. A 3-fold site of O is empty, 1.56 Å from the Ba, 2.41 Å from the Sn and 1.17 Å from the O. Its largest moments, in μB, are 0.70 on O and 0.22 on O.", "energy_eV": {"HSE06": 19474.995}, "of_which_Kumagai_Oba_correction_eV": 0.011, "nearest_atoms": ["Ba -1.52 1.13 -0.17", "Sn 0.96 -1.51 -0.72", "O 0.82 0.04 0.63", "O 2.09 0.03 1.31", "O -0.90 -2.19 -0.69", "O 2.05 -2.83 -1.72", "O 0.06 -0.44 -2.21", "O 1.65 -2.57 0.90", "Hf 0.47 1.08 2.47", "O 2.48 -0.15 -1.41", "O -2.81 -0.25 -1.61", "O -0.90 3.42 -0.52", "O -1.18 2.04 2.17", "O -3.15 -0.28 1.21", "O -3.10 2.52 -1.76", "O 1.53 2.56 1.01", "O -0.68 -0.55 2.88", "Hf 3.15 1.44 -0.04", "O -3.60 2.57 1.06", "O -0.24 5.50 0.22"], "next_state_found": {"method": "HSE06", "higher_by_eV": {"HSE06": 0.85}, "net_spin_μB": 1, "structure": "One Ba lies 0.43 Å from a 7-fold site of Hf, with 8 O at 2.41 to 3.14 Å. One Sn lies on a 7-fold site of Hf, with 6 O at 1.99 to 2.15 Å. Those two atoms are 3.67 Å apart. Its largest moments, in μB, are 0.71 on O, -0.61 on O, 0.53 on O, 0.42 on O, -0.33 on O and 0.20 on O. With opposed moments it may be a broken-symmetry stand-in, in which case the true spin state and the gaps to other spins may differ."}}, {"method": "HSE06", "charge": 0, "stable_for_fermi_levels_eV": [0.69, 1.69], "net_spin_μB": 0, "structure": "One Ba lies 0.59 Å from a 7-fold site of Hf, with 9 O at 2.35 to 3.36 Å. One Sn lies 0.43 Å from a 7-fold site of Hf, with 6 O at 1.98 to 2.15 Å. One O lies between the sites, with 1 O at 1.44 Å, 1 Sn at 2.06 Å, 2 Hf at 2.14 to 2.79 Å and 1 Ba at 2.68 Å. A 3-fold site of O is empty, 1.51 Å from the Ba, 2.41 Å from the Sn and 1.19 Å from the O.", "energy_eV": {"HSE06": 19475.684}, "of_which_Kumagai_Oba_correction_eV": 0, "nearest_atoms": ["Ba -1.52 1.09 -0.14", "Sn 0.95 -1.49 -0.73", "O 0.83 0.05 0.63", "O 2.10 0.04 1.30", "O -0.91 -2.17 -0.70", "O 2.04 -2.82 -1.73", "O 0.06 -0.42 -2.23", "O 1.64 -2.55 0.89", "Hf 0.47 1.11 2.45", "O 2.47 -0.14 -1.42", "O -0.81 3.24 -0.74", "O -2.83 -0.24 -1.64", "O -1.19 2.07 2.18", "O -3.20 -0.29 1.22", "O 1.52 2.57 1.01", "O -3.16 2.52 -1.76", "O -0.70 -0.52 2.86", "Hf 3.13 1.47 -0.05", "O -3.61 2.59 1.06"], "next_state_found": {"method": "HSE06", "higher_by_eV": {"HSE06": 0.79}, "net_spin_μB": 2, "structure": "One Ba lies 0.43 Å from a 7-fold site of Hf, with 8 O at 2.38 to 3.20 Å. One Sn lies 0.30 Å from a 7-fold site of Hf, with 6 O at 1.98 to 2.16 Å. Those two atoms are 3.69 Å apart. Of the host's other atoms, these have drawn together: Hf–O from 3.57 to 2.89 Å. Its largest moments, in μB, are 0.71 on O, 0.53 on O and 0.43 on O."}}, {"method": "HSE06", "charge": -1, "stable_for_fermi_levels_eV": [1.69, 1.71], "net_spin_μB": 1, "structure": "One Ba lies 0.43 Å from a 7-fold site of Hf, with 8 O at 2.36 to 3.22 Å. One Sn lies 0.30 Å from a 7-fold site of Hf, with 6 O at 1.98 to 2.15 Å. Those two atoms are 3.68 Å apart. Of the host's other atoms, these have drawn together: Hf–O from 3.57 to 2.85 Å. Its largest moments, in μB, are 0.53 on O and 0.43 on O.", "energy_eV": {"HSE06": 19477.378}, "of_which_Kumagai_Oba_correction_eV": 0.173, "nearest_atoms": ["Ba 1.30 1.27 -0.26", "Sn -1.30 -1.27 0.26", "O -0.91 0.34 -0.82", "O 0.54 -2.07 0.33", "O -2.37 -2.66 1.29", "O -1.99 -2.42 -1.32", "O -0.45 -0.35 1.90", "O -2.85 -0.01 1.04", "O 0.45 3.38 0.36", "O 2.48 -0.14 1.27", "O 0.77 2.19 -2.55", "O 2.87 -0.19 -1.63", "O 2.82 2.66 1.40", "O 3.26 2.71 -1.46", "O -2.69 0.18 -1.83"], "next_state_found": {"method": "HSE06", "higher_by_eV": {"HSE06": 0.39}, "net_spin_μB": 1, "structure": "One Ba lies 0.37 Å from a 7-fold site of Hf, with 8 O at 2.37 to 3.30 Å. One Sn lies on a 7-fold site of Hf, with 7 O at 2.02 to 2.62 Å. Those two atoms are 3.97 Å apart. Its largest moments, in μB, are 0.50 on O and 0.45 on O."}}, {"method": "HSE06", "charge": -2, "stable_for_fermi_levels_eV": [1.71, 4.96], "net_spin_μB": 0, "structure": "One Ba lies on a 7-fold site of Hf, with 7 O at 2.37 to 2.63 Å. One Sn lies on a 7-fold site of Hf, with 6 O at 1.94 to 2.15 Å. Those two atoms are 3.76 Å apart.", "energy_eV": {"HSE06": 19479.091}, "of_which_Kumagai_Oba_correction_eV": 0.544, "nearest_atoms": ["Ba 1.36 1.28 -0.23", "Sn -1.36 -1.28 0.23", "O -0.73 0.28 -0.73", "O 0.44 -2.18 0.40", "O -2.06 -2.49 -1.29", "O -2.44 -2.70 1.30", "O -0.56 -0.46 2.00", "O -2.93 -0.06 1.05", "O 0.36 3.33 0.41", "O 2.41 -0.22 1.32", "O 0.67 2.14 -2.50", "O 2.82 -0.27 -1.62", "O 2.77 2.63 1.47", "O 3.23 2.67 -1.45", "O -2.85 0.09 -1.82"], "next_state_found": {"method": "HSE06", "higher_by_eV": {"HSE06": 0.18}, "net_spin_μB": 0, "structure": "One Ba lies on a 7-fold site of Hf, with 7 O at 2.34 to 2.57 Å. One Sn lies on a 7-fold site of Hf, with 7 O at 2.01 to 2.62 Å. Those two atoms are 3.99 Å apart."}}, {"method": "HSE06", "charge": -3, "stable_for_fermi_levels_eV": null, "net_spin_μB": 1, "structure": "One Ba lies 0.35 Å from a 7-fold site of Hf, with 8 O at 2.39 to 3.37 Å. One Sn lies on a 7-fold site of Hf, with 6 O at 2.05 to 2.33 Å. Those two atoms are 3.60 Å apart. Of the host's other atoms, these have drawn together: O–Hf from 3.57 to 2.54 Å. Its largest moments, in μB, are 0.39 on Sn, 0.12 on O and 0.12 on O.", "energy_eV": {"HSE06": 19484.357}, "of_which_Kumagai_Oba_correction_eV": 1.034}, {"method": "HSE06", "charge": -4, "stable_for_fermi_levels_eV": [4.96, 5.69], "net_spin_μB": 0, "structure": "One Ba lies on a 7-fold site of Hf, with 7 O at 2.37 to 2.59 Å. One Sn lies on a 7-fold site of Hf, with 7 O at 2.12 to 2.60 Å. Those two atoms are 3.33 Å apart.", "energy_eV": {"HSE06": 19489.002}, "of_which_Kumagai_Oba_correction_eV": 1.836, "nearest_atoms": ["Ba -1.16 1.17 -0.20", "Sn 1.16 -1.17 0.20", "O 3.01 -2.18 0.45", "O 2.19 0.52 -0.61", "O 1.94 -0.37 2.19", "O -3.37 0.40 -0.58", "O -0.52 -0.13 1.68", "O 0.00 -0.19 -1.87", "O -2.40 3.18 0.48", "O 0.21 -2.84 -1.45", "O 0.06 2.62 1.55", "O -2.06 2.12 -2.43", "O 0.53 2.70 -1.42", "O -0.30 -2.90 1.47"], "next_state_found": {"method": "HSE06", "higher_by_eV": {"HSE06": 0.09}, "net_spin_μB": 0, "structure": "One Ba lies on a 7-fold site of Hf, with 7 O at 2.36 to 2.58 Å. One Sn lies on a 7-fold site of Hf, with 7 O at 2.12 to 2.64 Å. Those two atoms are 3.38 Å apart."}}], "search": {"charges_tried": [-6, -5, -4, -3, -2, -1, 0, 1, 2], "r2SCAN_relaxations_in_the_small_cell": 405, "r2SCAN_relaxations_in_the_main_cell": 73, "HSE06_relaxations": 61}, "host_crystal": {"lattice": "relaxed in r²SCAN", "primitive_cell_Å": ["5.1140 0.0000 -0.0063", "0.0000 5.1815 0.0000", "-0.8642 0.0000 5.2243"], "atoms_Å": ["Hf 0.8923 0.2168 1.5230", "Hf 3.3574 4.9648 3.6950", "Hf 3.7896 2.8075 1.0828", "Hf 0.4602 2.3740 4.1351", "O -0.1845 3.8465 2.7241", "O 4.4343 1.3350 2.4938", "O 4.0022 1.2557 5.1060", "O 0.2476 3.9258 0.1120", "O 1.6318 0.8613 3.4243", "O 2.6180 4.3202 1.7937", "O 2.1859 3.4521 4.4058", "O 2.0639 1.7294 0.8121"], "static_permittivity_in_r2SCAN_xx_yy_zz": [19.8, 18.3, 15.0], "supercells": {"small": {"atoms": 96, "nearest_image_Å": 10.6}, "main": {"atoms": 144, "nearest_image_Å": 12.4, "matrix": [[-1, 2, -1], [1, 2, 1], [2, -1, -1]], "k_point": [0.23, -0.23, -0.208]}, "large": {"atoms": 288, "nearest_image_Å": 15.9}}}, "notes_on_the_results": {"notes_with_values_in_HSE06_unless_they_name_another_method": ["Ba_Hf–Sn_Hf(+1) has more of the host's atoms off their sites than at -2, so its further carriers may be held by the rearranged host as much as by the defect.", "Ba_Hf–Sn_Hf(+1) wasn't searched in full, and its shape wasn't carried to further charges.", "Ba_Hf–Sn_Hf(0) has more of the host's atoms off their sites than at -2, so its further carriers may be held by the rearranged host as much as by the defect.", "Ba_Hf–Sn_Hf(-4) has more electrons than such parts usually hold, near the conduction band, so some may be the host's own.", "Ba_Hf–Sn_Hf(-4) has a state in which atoms of the host have left their sites, which isn't counted, whether the host or a guest holds the further electrons. It would lie under the more positive charges for a Fermi level above 4.68 eV. The state that is given lies 0.55 eV above it.", "Ba_Hf–Sn_Hf(+2) has a state in which atoms of the host have joined or left their sites to take the further holes, which isn't counted. It would lie under the less positive charges for a Fermi level below 0.71 eV.", "Ba_Hf(+1) has more of the host's atoms off their sites than at -2, so its further carriers may be held by the rearranged host as much as by the defect.", "Ba_Hf(+1) wasn't searched in full, and its shape wasn't carried to further charges or to pairs, so a pair's binding against it may be too weak.", "Ba_Hf(0) has more of the host's atoms off their sites than at -2, so its further carriers may be held by the rearranged host as much as by the defect.", "Ba_Hf(+2) has a state in which atoms of the host have joined or left their sites to take the further holes, which isn't counted. It would lie under the less positive charges for a Fermi level below 0.75 eV.", "In HSE06 the host traps a hole by itself, 0.10 eV from the band's edge, so a further one that a defect holds no more than 0.05 eV deeper isn't counted."]}, "run_times": ["search of many r²SCAN relaxations, four at a time, in the small cell, 12 runs (96 atoms): 1,191 to 3,514 s each on 16 vCPUs (AMD EPYC).", "r²SCAN relaxation, in the main cell, 75 runs: 79 to 711 s each on 8 vCPUs (AMD EPYC, Intel Xeon).", "HSE06 band edges, in the primitive cell (12 atoms): 17 s on 32 vCPUs (AMD EPYC).", "r²SCAN band edges, in the primitive cell, 2 runs (12 atoms): 8 to 42 s each on 32 vCPUs (AMD EPYC).", "HSE06 relaxation, in the main cell, 62 runs: 7 to 51 s each on one H100.", "r²SCAN relaxation, in the large cell: 94 s on 32 vCPUs (AMD EPYC).", "r²SCAN relaxation, in the large cell, 5 runs: 8 to 16 s each on one H100.", "PBE0 relaxation, in the main cell, 6 runs: 6 to 12 s each on one H100.", "PBE0 band edges, in the primitive cell (12 atoms): 15 s on 32 vCPUs (AMD EPYC)."]}